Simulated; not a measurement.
{"formula": "Co4Sb3As", "space_group": "Pmm2", "property": "orbital make-up of the electronic states", "method": {"name": "r²SCAN, with Löwdin's projections of the states", "program": "our DFT code", "known_error": "In our tests on 61 crystals, our DFT code and VASP agreed within 0.05 eV on a centre and 1 point on a share nine times in ten, but another choice of orbitals often changes a share by 10 to 60% of itself, and typically moves a centre by 0.1 eV, or by 0.3 for an early metal's d and 0.7 for a metal's p."}, "notes": ["Our DFT code projects the states on free atoms' orbitals, made orthogonal by Löwdin's method, and our own script averages over energy, so counts and shares are approximate.", "A shell's centre is the mean energy of the middle 80% of its filled states, over all its element's atoms, and its marks are the means around their 10% and 90% points. Its count includes its share of the bonds, so a formally empty shell has one too.", "Energies are from the Fermi level, and states are counted down to −12 eV, or −17 for Sb 5s, Sb 5p, As 4s and As 4p. A shell may have gaps between its marks, so its centre is a mean and needn't be a level. Weight in a distant band can pull a mark far out, and the centre too.", "Densities of states are of both spins, and are converged to about 5%, except beside narrow peaks and in dips. Those at the Fermi level are averaged over about 0.1 eV, so beside a steep edge they take in its tail.", "The rest of the states lies in shells that aren't named, such as most elements' outer s, or in no orbital, as between the atoms. Most metals' empty p shells aren't projected on, so their neighbours' counts and shares take in part of that weight.", "These states are calculated without spin–orbit coupling, which would split Sb 5p.", "The remaining notes are on the crystal's structure and ground state.", "r²SCAN puts the magnetic metals Cr, Fe and Co too low in energy beside many of their compounds, so one that has been made can seem unstable, most of all where that element is among its competing phases.", "r²SCAN can give a metal moments that are too large, or that the real one lacks, and can choose the wrong order."], "values": {"filled_shells": {"Co 3d": {"electrons_per_atom": 8.0, "centre_eV": -1.78, "lower_mark_eV": -3.8, "upper_mark_eV": -0.6}, "Sb 5s": {"electrons_per_atom": 1.6, "centre_eV": -10.0, "lower_mark_eV": -12.0, "upper_mark_eV": -5.6}, "Sb 5p": {"electrons_per_atom": 3.4, "centre_eV": -4.02, "lower_mark_eV": -7.3, "upper_mark_eV": -1.7}, "As 4s": {"electrons_per_atom": 1.7, "centre_eV": -11.58, "lower_mark_eV": -12.9, "upper_mark_eV": -7.3}, "As 4p": {"electrons_per_atom": 3.6, "centre_eV": -4.04, "lower_mark_eV": -6.6, "upper_mark_eV": -1.6}}, "states_at_the_fermi_level_per_eV_per_atom": 0.49, "mean_states_per_eV_per_atom_in_ranges_from_the_fermi_level": {"−1.5 to 0 eV": 1.48, "−0.3 to 0 eV": 0.57, "0 to 0.3 eV": 0.43, "0 to 1.5 eV": 0.53}, "shares_at_the_fermi_level_percent": {"Co 3d": 69, "Sb 5p": 17, "As 4p": 7, "Sb 5s": 2, "As 4s": 1, "the rest": 4}, "states_at_the_fermi_level_per_eV_per_atom_of_its_element": {"Co 3d": 0.67, "Sb 5s": 0.023, "Sb 5p": 0.23, "As 4s": 0.023, "As 4p": 0.25}}, "structure": {"cell": {"a": 3.805, "b": 5.131, "c": 6.545}, "sites": [["Co", "2g", 0, 0.2599, 0], ["Co", "2h", 0.5, 0.2546, 0.477], ["Sb", "1a", 0, 0, 0.3252], ["Sb", "1b", 0, 0.5, 0.6538], ["Sb", "1c", 0.5, 0, 0.8219], ["As", "1d", 0.5, 0.5, 0.1589]], "relaxed_in": "r²SCAN", "starting_structure": "a calculated one from the Open Quantum Materials Database"}, "ground_state": {"method": "r²SCAN", "program": "our DFT code", "energy_above_hull_meV_per_atom": 93, "magnetic_order": "antiferromagnetic"}, "notes_on_the_results": {"notes": ["Within 1.5 eV of the Fermi level the density of states, per eV and atom and averaged over about 0.1 eV, is highest (2.24) at −0.80 eV. It stays above half of that from −1.58 to −0.53 eV, which reaches beyond those 1.5 eV. Within 1.5 eV of the Fermi level it is lowest (0.43) at +0.15 eV."]}, "run_times": {"this_property": ["Our DFT code, r²SCAN single point with density of states (16 atoms, 252 k-points, 1,300-point k-mesh for the density of states, spin-polarised): 2.4 min on 16 vCPUs (AMD EPYC)."]}}